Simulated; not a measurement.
{"step": "ZrCp2Cl2* + H* → ZrCp2Cl* + HCl*", "abbreviations": {"Cp": "cyclopentadienyl, C5H5"}, "face": "D0₂₃-ZrAl₃(110)", "about": "Part of a network of reactions for the thermal atomic layer deposition of ZrAl3 on itself. The slab was cut from the crystal at rev-vdW-DF2's lattice (a = 4.007, c = 17.296 Å), and is 8.6 Å thick, with its lowest 57% of atoms held and Al outermost. In rev-vdW-DF2 it had the lowest surface energy of 26 endings of 5 low-index faces that aren't polar, each in its smallest cell, at chemical potentials midway between those of the film's equilibria with its two neighbouring solids. In rev-vdW-DF2's tests of this slab with Cl, CO and an adatom, a finer k-mesh than the energies' moved an energy of adsorption by up to 0.03 eV (1.9%), a wider cell (where the site was the same) by 0.01 eV (0.7%), and more held layers by 0.05 eV (3.6%), where the percentages are of those energies' mean size. The film is taken to be this form of the crystal, though it may grow in another, or be amorphous.", "method": "Plane-wave PAW DFT in our DFT code. rev-vdW-DF2 made the structures and vibrations, from starts that learned potentials proposed, and r²SCAN+rVV10, optB88-vdW and RPBE are single points on those structures. optB88-vdW is close kin to rev-vdW-DF2, so their agreement shows little, and RPBE has no dispersion, so it binds large fragments too weakly. A star marks what is adsorbed. Each fragment is alone in its cell on a clean face, where a film that grows is crowded and rough. Energies are electronic, with no zero-point energy unless they say so. The slab is Al110Zr30, with its lowest 80 atoms held, in a cell of 2.45 nm² by 30 Å, with a dipole correction. Its k-mesh is 2×2 shifted for structures and 2×2 shifted for energies, which are extrapolated from a Gaussian smearing of 0.2 eV. Each energy had a search for lower electronic states. rev-vdW-DF2's also tested for a magnet, and the other methods have spin only where it found one. Wavenumbers are with the slab held still, so by the reduced mass the stretch of a bond to one of its atoms is too low, by up to about half where that atom is much the lighter. Reactants and products are each at their lowest found, and apart, from runs that aren't among those timed here. For a metal complex that any cycle doses, a whole silane, H2, O2, O3 and N2O, that is only among the forms in which it lands from the gas. Atoms count as bonded within 1.22 times the sum of their covalent radii plus 0.1 Å, and hollows of different stacking aren't told apart.", "search": "The learned potential PET-MAD began 36 scans and 80 guesses with the bonds half made, and refined the lowest, which it also tried at 24 other places. Another learned potential climbed from 32 copies of the lowest tops. DFT tried 4 of the lowest paths, and a lower one may exist. Moves between sites and conformers are taken to be faster than the step. One calculator jumped between all these structures, which is the likely cause of any warning on its trajectory's energy.", "known_errors": ["Against 15 barriers of small molecules on Ru, Rh, Ir and NiAl, derived from measurements (three are those of functionals that match molecular beams, one of them RPBE), the mean absolute error was 0.41 eV (46% of the mean size) in rev-vdW-DF2, 0.50 (55%) in r²SCAN+rVV10, 0.35 (39%) in optB88-vdW and 0.16 (18%) in RPBE. On average rev-vdW-DF2 put the 7 from the gas 0.56 eV (77%) too low, the 5 splittings on the surface 0.29 eV (31%) too low and the 3 recombinations 0.28 eV (22%) too high. In rev-vdW-DF2, 29 differences between them of over 0.2 eV (0.87 on average) were 58% off, and 86% had the right sign. So rev-vdW-DF2 missed our pass mark (0.2 eV and 25%, with differences under 50% off and 85% right in sign). RPBE met it. Trends between faces are barely tested. No measured case had a halogen, a precursor or a large ligand, or was on Mo or a silicide.", "In all 26 whole reactions that were checked against tabulated enthalpies (of metal halides, carbonyls and RuO₄), all four methods put the way from the gaseous precursor to the film too far uphill, by a mean 1.6 to 1.9 eV a molecule (47% to 57% of the mean size). Their spread doesn't show this error, and how it's shared among the steps is unknown.", "A random 162 steps were searched again on PET-MAD alone, about three times as hard and from another seed. In rev-vdW-DF2 its top was over 0.1 eV lower (about 14% of a typical barrier) in 24, and that much higher in 11. Only 10 of the lower ones were converged saddles that lead to the products, and those were at most 0.5 eV lower.", "As a test of the program alone, VASP made r²SCAN+rVV10 single points on the same structures for 1099 steps of smaller fragments without spin. Its barriers differed from our DFT code's by a mean 0.004 eV (0.6% of their mean size), and by at most 0.03."], "outcome": "On the lowest proposed path DFT couldn't converge this step's saddle, so the barrier is only an estimate, which may be too high or too low. The top is no stationary point: DFT relaxed it with its reacting coordinates held where PET-MAD's path was highest, and with springs on any other bond within the adsorbate that was about to part. Its distances from the slab were held too, as a first relaxation slid away from that point or was otherwise unsound. ", "reaction_energy_eV": {"rev-vdW-DF2": 1.31, "r²SCAN+rVV10": 1.5, "optB88-vdW": 1.38, "RPBE": 1.37, "range": "0.19 eV, 14% of their mean size (0.19 eV without RPBE)", "signs": "agree"}, "in_rev-vdW-DF2": {"apart": {"ZrCp2Cl2*": "Cl to 1 Al (×2)", "H*": "H to 2 Al", "ZrCp2Cl*": "Zr to 1 Al; Cl to 1 Al", "HCl*": "no bond to the slab"}, "at_the_top": {"bonds_to_the_slab_Å": {"Zr1–Al(s)": [3.32], "Cl22–Al(s)": [2.42]}, "own_bonds_Å": {"Zr1–C2": 2.49, "Zr1–C4": 2.5, "C2–C4": 1.42, "Zr1–C6": 2.49, "C4–C6": 1.42, "Zr1–C8": 2.5, "C6–C8": 1.42, "Zr1–C10": 2.5, "C2–C10": 1.43, "C8–C10": 1.42, "Zr1–C12": 2.52, "Zr1–C14": 2.51, "C12–C14": 1.43, "Zr1–C16": 2.48, "C14–C16": 1.42, "Zr1–C18": 2.48, "C16–C18": 1.42, "Zr1–C20": 2.52, "C12–C20": 1.42, "C18–C20": 1.42, "Zr1–Cl22": 2.52, "Cl23–H24": 1.4}, "bader_charge_e": -0.32, "bader_charges_e": {"Zr1": 1.73, "C2": -0.16, "C4": -0.16, "C6": -0.16, "C8": -0.14, "C10": -0.15, "C12": -0.15, "C14": -0.15, "C16": -0.17, "C18": -0.17, "C20": -0.14, "Cl22": -0.8, "Cl23": -0.45}, "work_function_eV": {"clean": 4.21, "with_it": 3.7}, "largest_move_of_a_slab_atom_Å": 0.17, "wavenumbers_cm-1": "19 30 35 38 51 53 60 70 80 86 105 127 143 168 251 257 274 295 314 324 333 352 432 591 597 598 604 766 780 790 792 795 808 825 828 829 832 869 877 885 891 997 999 1002 1003 1042 1047 1050 1055 1115 1118 1241 1243 1348 1352 1355 1359 1416 1417 1421 1422 1526 3092 3106 3117 3119 3134 3137 3143 3147 3154 3158", "structure_Å": "Zr1 0.00 0.00 3.23; C2 -2.18 0.07 4.42; H3 -2.59 1.03 4.74; C4 -2.44 -0.56 3.18; H5 -3.08 -0.20 2.38; C6 -1.72 -1.79 3.16; H7 -1.69 -2.50 2.34; C8 -1.06 -1.93 4.41; H9 -0.42 -2.77 4.70; C10 -1.33 -0.78 5.19; H11 -0.98 -0.59 6.20; C12 1.07 1.41 5.02; H13 0.98 1.13 6.07; C14 0.19 2.26 4.30; H15 -0.71 2.74 4.69; C16 0.67 2.38 2.97; H17 0.21 2.96 2.17; C18 1.86 1.60 2.88; H19 2.46 1.46 1.98; C20 2.11 1.02 4.14; H21 2.94 0.35 4.38; Cl22 1.61 -1.80 2.50; Cl23 -2.70 3.33 2.45; H24 -2.20 3.59 1.17; Al(s) -1.00 0.32 0.08; Al(s) 1.44 -1.23 0.15"}}, "notes": ["ZrCp2Cl2* is taken as it lands from the gas, with no full bond from its Zr to the slab. A form with one may be much lower, and may be the one in which it lands on another face.", "Whatever has over nine atoms other than H is in a wider cell than the rest. Each energy is taken against its own cell's clean slab."], "run_times": ["a search for a fragment's poses with the learned potential PET-MAD (163 atoms): 2,046 s on 16 vCPUs (AMD EPYC).", "a search for a step's saddles with the learned potential PET-MAD (164 atoms): 7,408 s on 16 vCPUs (AMD EPYC).", "rev-vdW-DF2 search for a saddle and its ends in our DFT code, with the learned potential PET-MAD choosing the steps, 3 runs (164 atoms): 773 to 16,694 s each on 16 vCPUs (AMD EPYC, Intel Xeon).", "rev-vdW-DF2 relaxation of a slab in our DFT code (140 atoms): 65 s on 16 vCPUs (AMD EPYC).", "rev-vdW-DF2 single point on a slab in our DFT code, with a search for lower electronic states, 3 runs (140 to 164 atoms): 97 to 773 s each on 16 vCPUs (AMD EPYC, Intel Xeon).", "r²SCAN+rVV10 single point on a slab in our DFT code, with a search for lower electronic states, 2 runs (140 to 164 atoms): 158 to 175 s each on 16 vCPUs (AMD EPYC).", "optB88-vdW single point on a slab in our DFT code, with a search for lower electronic states, 2 runs (140 to 164 atoms): 56 to 183 s each on 16 vCPUs (AMD EPYC, Intel Xeon).", "RPBE single point on a slab in our DFT code, with a search for lower electronic states, 2 runs (140 to 164 atoms): 41 to 96 s each on 16 vCPUs (AMD EPYC, Intel Xeon).", "searches for saddles and their ends with a learned potential, and not DFT (164 atoms): 13 s on one shared H100.", "rev-vdW-DF2 relaxation of a held top in our DFT code, with the learned potential PET-MAD choosing the steps (164 atoms): 136 s on 16 vCPUs (AMD EPYC).", "rev-vdW-DF2 force constants of an adsorbate by finite differences in our DFT code, 4 runs (164 atoms): 1,372 to 1,754 s each on 16 vCPUs (AMD EPYC)."]}